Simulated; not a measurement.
{"formula": "CuAu3Ge", "space_group": "P2_1/m", "property": "electric field gradients and quadrupole couplings", "method": {"name": "r²SCAN", "program": "dft", "known_error": "These runs use's own PAW data, which differ from the ground state's."}, "notes": ["The gradients are for atoms at rest. Vzz is the tensor's principal value of largest size. A coupling is the size of eQVzz/h, for the isotope's tabulated quadrupole moment Q (Stone, IAEA, INDC(NDS)-0833, 2021). A site's number counts its element's sites in the structure's order.", "Spin–orbit coupling is left out, which can move the gradients at and beside Au. In our tests it moved some heavy elements' by next to nothing, and Bi's in Bi₂Se₃ by over half."], "caution": "Some of these results are doubtful; see the notes after them.", "structure": {"cell": {"a": 5.07, "b": 4.478, "c": 7.686, "beta": 108.77}, "sites": [["Cu", "2e", 0.1834, 0.25, 0.2864], ["Au", "2e", 0.0223, 0.25, 0.8979], ["Au", "2e", 0.6023, 0.25, 0.1222], ["Au", "2e", 0.821, 0.25, 0.5072], ["Ge", "2e", 0.4595, 0.25, 0.6945]], "relaxed_in": "r²SCAN", "starting_structure": "a calculated one from the Alexandria database"}, "values": {"sites": {"Cu": {"Vzz_1e21_V_per_m2": 1.32, "asymmetry": 0.41, "isotope": "63Cu", "quadrupole_coupling_size_MHz": 7.04, "highest_NQR_line_MHz": 3.62}, "Au1": {"Vzz_1e21_V_per_m2": 11.4, "asymmetry": 0.01, "Vzz_axis": "at 82° to its shortest bond (to Cu)", "isotope": "197Au", "quadrupole_coupling_size_MHz": 151, "highest_NQR_line_MHz": 75.6}, "Au2": {"Vzz_1e21_V_per_m2": -3.05, "asymmetry": 0.93, "Vzz_axis": "at 76° to its shortest bond (to Ge)", "isotope": "197Au", "quadrupole_coupling_size_MHz": 40.3, "highest_NQR_line_MHz": 22.8}, "Au3": {"Vzz_1e21_V_per_m2": -11.1, "asymmetry": 0.84, "Vzz_axis": "along c", "isotope": "197Au", "quadrupole_coupling_size_MHz": 147, "highest_NQR_line_MHz": 81.9}, "Ge": {"Vzz_1e21_V_per_m2": 3.28, "asymmetry": 0.67, "isotope": "73Ge", "quadrupole_coupling_size_MHz": 15.6, "highest_NQR_line_MHz": 2.5}}}, "ground_state": {"method": "r²SCAN", "program": "dft", "energy_above_hull_meV_per_atom": 102, "magnetic_order": "none"}, "notes_on_the_results": {"notes": ["By Löwdin's projections in the DFT code, Au1's d orbitals hold 9.73 electrons, and dxy + dx²−y² − (dxz + dyz)/2 − dz² is 0.00, with z along the axis of Vzz; Au2's d orbitals hold 9.70 electrons, and dxy + dx²−y² − (dxz + dyz)/2 − dz² is −0.03, with z along the axis of Vzz; Au3's d orbitals hold 9.68 electrons, and dxy + dx²−y² − (dxz + dyz)/2 − dz² is 0.00, with z along the axis of Vzz. These counts move charge from anions to cations, so they compare only between sites with like neighbours, and to about 0.03 electron. A positive imbalance makes Vzz more positive, but uneven p orbitals, which aren't counted, often outweigh it.", "The gradient at Au1, Au2 and Au3 is less sure than the known error says. Those of linear gold(I) were 11 to 38% too small, and those of square-planar gold(III) up to 1.9 mm/s off, most of all where the measured one is near zero.", "At Cu and Ge, a coarser mesh of k-points may change the gradient by up to a quarter, or by 0.04 × 10²¹ V/m² where it is small.", "Where the asymmetry is near 1, Vzz's sign and axis say little.", "The remaining notes are on the crystal's structure and ground state.", "The crystal's relaxation began in space group P-1 with 10 atoms in the primitive cell, and ended within 0.03 Å of the higher symmetry of space group P2_1/m."]}, "run_times": {"this_property": ["r²SCAN single point with electric field gradients (10 atoms, 2,268 k-points): 1.7 min on 16 vCPUs (Intel Xeon).", "r²SCAN single point with electric field gradients on a coarser k-mesh as a check (10 atoms, 1,078 k-points): 76 s on 16 vCPUs (Intel Xeon).", "r²SCAN single point (10 atoms, 576 k-points): 38 s on 16 vCPUs (AMD EPYC).", "Together these used 58 vCPU-minutes."]}}